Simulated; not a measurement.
{"formula": "Sc6InS3", "space_group": "P2_1/m", "property": "magnetic ground state among collinear orders", "method": {"name": "r²SCAN", "program": "dft", "known_error": "On metals with no moment on V to Ni or in an f shell in our tests, it told rightly whether a magnet has a net moment or is an antiferromagnet in 4 of 7, gave moments to 7 of 18 that have no magnetic order, and made weak magnets' moments several times too large."}, "notes": ["The moments are spins alone, and a site's is that within a sphere whose radius is about 0.4 of its atom's shortest bond.", "A label such as Sc1 counts that element's sites, in the structure's order."], "caution": "Some of these results are doubtful; see the notes after them.", "structure": {"cell": {"a": 10.609, "b": 3.552, "c": 11.285, "beta": 103.64}, "sites": [["Sc", "2e", 0.0282, 0.25, 0.1387], ["Sc", "2e", 0.1998, 0.25, 0.7455], ["Sc", "2e", 0.3152, 0.25, 0.2751], ["Sc", "2e", 0.4169, 0.25, 0.5939], ["Sc", "2e", 0.6843, 0.25, 0.9667], ["Sc", "2e", 0.8735, 0.25, 0.5418], ["In", "2e", 0.5511, 0.25, 0.1768], ["S", "2e", 0.1379, 0.25, 0.9532], ["S", "2e", 0.6458, 0.25, 0.5658], ["S", "2e", 0.967, 0.25, 0.3498]], "relaxed_in": "r²SCAN", "starting_structure": "a calculated one from the Alexandria database"}, "values": {"magnetic_order": "antiferromagnetic", "kind_of_order_is_decided_in_this_method": false, "net_moment_μB_per_formula_unit": 0.0, "site_moments_μB": {"Sc1": [0.04, -0.04], "Sc2": [0.14, -0.14], "Sc3": [0.21, -0.21], "Sc4": [0.1, -0.1], "Sc5": [0.13, -0.13], "Sc6": [0.05, -0.05]}, "list_of_orders": [{"order": "the ground state's order (spins opposed in all of the Sc2–Sc3 pairs at 5.72 Å and all of the Sc3–Sc3 pairs at 5.92 Å)", "energy_meV_per_magnetic_atom": -2.9}, {"order": "spins opposed in 2/3 of the Sc2–Sc3 pairs at 5.72 Å and none of the Sc3–Sc3 pairs at 5.92 Å", "energy_meV_per_magnetic_atom": -1.0}, {"order": "spins opposed in 1/3 of the Sc2–Sc3 pairs at 5.72 Å and all of the Sc3–Sc3 pairs at 5.92 Å", "energy_meV_per_magnetic_atom": -0.4}, {"order": "parallel spins", "energy_meV_per_magnetic_atom": 0}]}, "ground_state": {"method": "r²SCAN", "program": "dft", "energy_above_hull_meV_per_atom": 93}, "notes_on_the_results": {"notes": ["By their coarse meshes of k-points, the list's energies can be several meV off.", "The magnetic order is undecided, since the lowest states are too close to rank with confidence. One of them has a net moment of 1.3 μB per formula unit, and the values are for another. Spins are parallel out to 5.50 Å, and opposed in all of the Sc2–Sc3 pairs at 5.70 Å and in all at 5.72 Å. DFT often gives a metal weak moments that the real one lacks, so this one's may not be real.", "This is the lowest state found from 12 collinear starts. The list's distances and energies, per magnetic atom, are from rougher runs with fewer k-points, on the structure relaxed from parallel spins. With the two compared states relaxed and with the full k-points, this state lies 2.2 meV per magnetic atom below parallel spins. The list leaves out further states, from +3.5 up. The atoms that count as magnetic here are half of the Sc."]}}